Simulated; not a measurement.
{"formula": "HfZrPt", "space_group": "P4/mmm", "property": "plasma frequency and Fermi velocity", "method": {"name": "r²SCAN", "program": "The DFT code and BoltzTraP2 26.3.1", "known_error": "In our tests on 28 metals, its plasma frequencies missed the measured ones by 13% in the median and were mostly too high, most of all in the magnets Fe and FeSn, at 1.7 and 2.6 times the measured."}, "notes": ["BoltzTraP2 interpolated the bands from 424 irreducible k-points. The sums over the Fermi surface are at 300 K, without spin–orbit coupling. The plasma frequency is Drude's, unscreened. All electrons are taken to have one mean free path λ, which isn't calculated. Correlations that make electrons heavier are left out."], "caution": "The crystal's structure or ground state is in some doubt; see the notes after the results.", "structure": {"cell": {"a": 3.341, "c": 10.529}, "sites": [["Hf", "2g", 0, 0, 0.3455], ["Zr", "2h", 0.5, 0.5, 0.1584], ["Pt", "1a", 0, 0, 0], ["Pt", "1d", 0.5, 0.5, 0.5]], "relaxed_in": "r²SCAN", "starting_structure": "a calculated one from the Open Quantum Materials Database"}, "values": {"plasma_frequency_eV": 4.99, "rms_fermi_velocity_1e5_m_per_s": 6.38, "resistivity_times_mean_free_path_1e-16_ohm_m2": 12.9, "lowest_plasma_frequency_eV": 4.46, "highest_plasma_frequency_eV": 5.23, "resistivity_times_mean_free_path_along_best_axis_1e-16_ohm_m2": 11.8, "resistivity_times_mean_free_path_along_worst_axis_1e-16_ohm_m2": 16.0}, "ground_state": {"method": "r²SCAN", "program": "dft", "energy_above_hull_meV_per_atom": 50, "magnetic_order": "none"}, "notes_on_the_results": {"notes": ["The plasma frequency is 5.23 eV in the ab plane and 4.46 along c, with a root mean square of 4.99. On their own k-mesh, these sums have 0.46 states per eV and atom at the Fermi level.", "The resistivity times λ is 11.8 × 10⁻¹⁶ Ω m² in the ab plane and 16.0 along c, with a harmonic mean of 12.9.", "The remaining notes are on the crystal's structure and ground state.", "The crystal lies 50 meV per atom above another structure of this formula, one built by analogy with a form of HfZrP, in space group Pnma."]}, "run_times": {"this_property": ["r²SCAN single point with band energies, 2 runs (6 atoms, 392 k-points): 17 s (bands at 72 k-points) and 25 s (bands at 180 k-points) on 4 vCPUs (Intel Xeon).", "r²SCAN single point with band energies, 3 runs (6 atoms, 392 k-points): from 6 s (bands at 424 k-points) to 17 s (bands at 320 k-points) on 16 vCPUs (Intel Xeon), summing to 37 s.", "BoltzTraP2, band interpolation and Boltzmann transport, 3 runs (6 atoms, 5 bands): from 5 s (72 irreducible k-points) to 8 s (424 irreducible k-points) on 4 vCPUs (Intel Xeon), summing to 20 s.", "Together these used 14 vCPU-minutes."]}}